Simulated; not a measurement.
{"guest": "In", "face": "Ir(211)", "about": "In in place of Ir, from the face inwards. That bears on whether it gathers at the face of a growing film of Ir, or is buried in it. The face was cut from the crystal with a = 3.86 Å. It has (111) terraces three atoms wide, between (100) steps.", "method": "Plane-wave PAW DFT in VASP 6.6.1, with its usual datasets at 450 eV. rev-vdW-DF2 made the structures, from the proposals of the learned potential PET-MAD. RPBE, BEEF-vdW and r²SCAN+rVV10 are single points on those, with all lengths scaled to each one's own lattice. The face is an ideal one, in a small cell with no other defect, and energies are electronic unless they say otherwise. The slab is Ir56, 10.1 Å thick with its lowest 16 atoms held, in a cell of 0.73 nm² by 23.7 Å. Its k-mesh is 3×3 for structures and 4×4 shifted for energies, which are extrapolated from a Gaussian smearing of 0.2 eV, and have a dipole correction. The slab's runs have no spin, and each state was tested for a magnet from one start in rev-vdW-DF2. Against rev-vdW-DF2's, lengths are +0.7% in RPBE, +0.6% in BEEF-vdW, -0.4% in r²SCAN+rVV10. The guest is counted from InH3 less 3/2 H2, in the gas, and the atom that it replaces from solid Ir.", "search": "One Ir atom was replaced in each of 4 of its planes. At each site, PET-MAD relaxed 32 starts up to 1.5 Å off the site, and DFT the lowest one or two that stayed within 2.4 Å of it and left the other atoms on theirs. Any structure in which whole planes of the film had slid was set aside, even if lower, since these values are for the unfaulted film. The guest may be lower between the atoms, on top of the face, or where a neighbour has filled the site, none of which is sought here, and nor is any barrier.", "known_errors": ["Our check against measurements, mostly quoted ones, had only lone atoms in pure metals, with no halogen and only two on a lattice site. It added the interstitials' zero-point energies. For the deepest H's energy against the enthalpy of solution in the bulk, in 14 cases (H), rev-vdW-DF2 was off by a mean 0.11 eV (24% of their mean size), and by 21% in the changes between them, which met our mark. The first figure is 42% in RPBE, 52% in BEEF-vdW and 23% in r²SCAN+rVV10. For the face's state against the deepest, beside the enthalpy of segregation, in 15 cases (C, S, Si and H), rev-vdW-DF2 was off by a mean 0.29 eV (23% of their mean size), and by 56% in the changes between them, which missed our mark. The first figure is 25% in RPBE, 25% in BEEF-vdW and 30% in r²SCAN+rVV10. Those on a lattice site were off by 0.70 eV (50%) and 0.75 eV (79%), against measurements that we had marked beforehand as weak.", "In random samples, the differences between a case's states and tops moved by a mean 0.01 eV (1% of their mean size) and at most 0.10 eV, in 174 cases, with two more k-points each way in rev-vdW-DF2. Lone atoms' formation energies then moved by a mean 0.01 eV (1% of their mean size) and at most 0.14 eV, in 171 cases. The Bader charges' grid wasn't tested.", "Our DFT code, a second code with its own datasets, differed on the energies between states and tops by a mean 0.02 eV (1% of their mean size) and at most 0.14 eV, in 122 cases, and in r²SCAN+rVV10 by a mean 0.02 eV (1% of their mean size) and at most 0.15 eV, in 122 cases. It didn't repeat the formation energies.", "On lattice sites, a larger slab moved those differences in rev-vdW-DF2 by a mean 0.11 eV (13% of their mean size) and at most 0.53 eV, in 18 cases, and the formation energies by a mean 0.09 eV (5% of their mean size) and at most 0.59 eV, in 20 cases.", "Between the atoms, a larger slab moved those differences in rev-vdW-DF2 by a mean 0.08 eV (4% of their mean size) and at most 0.37 eV, in 9 cases, and the formation energies by a mean 0.05 eV (4% of their mean size) and at most 0.20 eV, in 9 cases.", "With three times the starts, on the same potential, 1 of 119 states and 1 of 15 tops were new or over 0.05 eV lower."], "sites": [{"site_under_the_outermost_atoms_Å": 0.0, "the_guest_lies": "in the site", "formation_energy_eV": {"rev-vdW-DF2": -4.1, "RPBE": -3.46, "BEEF-vdW": -3.86, "r²SCAN+rVV10": -4.19, "range": "0.73 eV, 19% of their mean size", "signs": "agree"}, "energy_over_that_at_4.6_Å_eV": {"rev-vdW-DF2": -2.83, "RPBE": -2.65, "BEEF-vdW": -2.65, "r²SCAN+rVV10": -2.75, "range": "0.18 eV, 7% of their mean size", "signs": "agree"}, "in_rev-vdW-DF2": {"move_off_the_site_Å": 0.47, "height_over_the_clean_face's_outermost_atoms_Å": 0.45, "nearest_neighbours_Å": {"Ir": [2.84, 2.84, 2.9, 2.94, 2.94, 3.0, 3.0]}, "bader_charge_e": 0.6, "largest_move_of_a_film_atom_Å": 0.07, "it_and_its_neighbours_Å": "In 0.00 0.00 0.45; Ir 1.67 2.25 0.02; Ir -1.87 -2.09 0.02; Ir 1.72 -1.40 -1.42; Ir -0.92 2.53 -0.72; Ir -2.66 0.39 -0.72; Ir 0.84 1.06 -2.22; Ir -0.87 -1.03 -2.22"}}, {"site_under_the_outermost_atoms_Å": 0.7, "the_guest_lies": "beside or over the vacancy, rather than in it", "formation_energy_eV": {"rev-vdW-DF2": -3.48, "RPBE": -2.9, "BEEF-vdW": -3.29, "r²SCAN+rVV10": -3.64, "range": "0.74 eV, 22% of their mean size", "signs": "agree"}, "energy_over_that_at_4.6_Å_eV": {"rev-vdW-DF2": -2.21, "RPBE": -2.09, "BEEF-vdW": -2.08, "r²SCAN+rVV10": -2.19, "range": "0.13 eV, 6% of their mean size", "signs": "agree"}, "in_rev-vdW-DF2": {"move_off_the_site_Å": 0.8, "height_over_the_clean_face's_outermost_atoms_Å": 0.03, "nearest_neighbours_Å": {"Ir": [2.78, 2.78, 2.79, 2.79, 2.89, 2.89, 3.33, 3.33]}, "bader_charge_e": 0.72, "largest_move_of_a_film_atom_Å": 0.07, "it_and_its_neighbours_Å": "In 0.00 0.00 0.03; Ir -0.62 2.29 -1.42; Ir -2.37 0.15 -1.42; Ir 2.74 -0.53 -0.01; Ir 1.07 -2.58 -0.01; Ir 2.02 1.94 -0.71; Ir -1.50 -2.36 -0.71; Ir -0.61 -1.24 -3.00; Ir 1.09 0.84 -3.00"}}, {"site_under_the_outermost_atoms_Å": 2.2, "the_guest_lies": "in the site", "formation_energy_eV": {"rev-vdW-DF2": -1.69, "RPBE": -1.22, "BEEF-vdW": -1.65, "r²SCAN+rVV10": -1.91, "range": "0.69 eV, 43% of their mean size", "signs": "agree"}, "energy_over_that_at_4.6_Å_eV": {"rev-vdW-DF2": -0.42, "RPBE": -0.41, "BEEF-vdW": -0.43, "r²SCAN+rVV10": -0.46, "range": "0.05 eV, 12% of their mean size", "signs": "agree"}, "in_rev-vdW-DF2": {"move_off_the_site_Å": 0.01, "height_over_the_clean_face's_outermost_atoms_Å": -2.26, "nearest_neighbours_Å": {"Ir": [2.69, 2.69, 2.71, 2.75, 2.75, 2.77, 2.78, 2.78, 2.79, 2.79, 2.82, 2.82]}, "bader_charge_e": 0.92, "largest_move_of_a_film_atom_Å": 0.09, "it_and_its_neighbours_Å": "In 0.00 0.00 -2.26; Ir -0.94 -1.04 0.04; Ir 0.83 1.13 0.04; Ir 1.73 -1.42 -3.79; Ir 0.87 1.11 -4.62; Ir -0.91 -1.07 -4.62; Ir -1.75 1.43 -0.66; Ir 1.75 2.15 -2.22; Ir -1.76 -2.15 -2.22; Ir -0.91 2.53 -3.02; Ir -2.66 0.39 -3.02; Ir 2.63 -0.34 -1.30; Ir 0.86 -2.51 -1.30"}}, {"site_under_the_outermost_atoms_Å": 4.6, "the_guest_lies": "in the site", "formation_energy_eV": {"rev-vdW-DF2": -1.27, "RPBE": -0.81, "BEEF-vdW": -1.21, "r²SCAN+rVV10": -1.45, "range": "0.64 eV, 54% of their mean size", "signs": "agree"}, "in_rev-vdW-DF2": {"move_off_the_site_Å": 0.02, "height_over_the_clean_face's_outermost_atoms_Å": -4.57, "nearest_neighbours_Å": {"Ir": [2.77, 2.77, 2.77, 2.77, 2.77, 2.77, 2.77, 2.78, 2.78, 2.78, 2.79, 2.79]}, "bader_charge_e": 0.88, "largest_move_of_a_film_atom_Å": 0.08, "it_and_its_neighbours_Å": "In 0.00 0.00 -4.57; Ir -0.87 2.50 -5.37; Ir -2.62 0.35 -5.37; Ir 1.76 -1.44 -6.16; Ir 0.90 1.05 -2.16; Ir -0.85 -1.09 -2.16; Ir -0.86 -1.09 -6.97; Ir 0.89 1.06 -6.97; Ir -1.76 1.44 -2.97; Ir 2.63 -0.36 -3.74; Ir 0.88 -2.50 -3.74; Ir -1.76 -2.17 -4.57; Ir 1.77 2.15 -4.57"}}], "run_times": ["rev-vdW-DF2 single points on a crystal at several volumes in VASP (1 atoms): 359 s on 16 vCPUs (AMD EPYC).", "RPBE single points on a crystal at several volumes in VASP (1 atoms): 35 s on 16 vCPUs (AMD EPYC).", "BEEF-vdW single points on a crystal at several volumes in VASP (1 atoms): 226 s on 16 vCPUs (Intel Xeon).", "r²SCAN+rVV10 single points on a crystal at several volumes in VASP (1 atoms): 80 s on 16 vCPUs (AMD EPYC).", "a search with the learned potential PET-MAD, 5 runs (56 atoms): 30 to 47 s each on 16 vCPUs (AMD EPYC, Intel Xeon).", "rev-vdW-DF2 relaxation of a slab in VASP, with the learned potential PET-MAD choosing the steps, 6 runs (56 atoms): 767 to 1,664 s each on 16 vCPUs (AMD EPYC, Intel Xeon).", "rev-vdW-DF2 single point on a slab in VASP, with Bader's charges by critic2, 5 runs (56 atoms): 544 to 704 s each on 16 vCPUs (AMD EPYC, Intel Xeon).", "RPBE, BEEF-vdW and r²SCAN+rVV10 single points on a slab in VASP, 5 runs (56 atoms): 2,697 to 3,508 s each on 16 vCPUs (AMD EPYC).", "rev-vdW-DF2 test for spin in VASP, 5 runs (56 atoms): 1,261 to 2,045 s each on 16 vCPUs (AMD EPYC, Intel Xeon).", "rev-vdW-DF2 relaxation of a molecule, and its single points in four functionals, in VASP, 2 runs (2 to 4 atoms): 132 to 344 s each on 16 vCPUs (AMD EPYC)."]}